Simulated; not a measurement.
{"formula": "Y2ScRh5Si2", "space_group": "P4/mbm", "property": "optical response and colour of a metal", "method": {"name": "r²SCAN", "program": "dft", "known_error": "In our tests on 21 metals, its reflectance near 633 nm missed the measured one by 4 percentage points in the median, but by 19 to 28 in copper, TiN and AuAl₂, and in an earlier test by 38 in VN."}, "notes": ["The spectrum is that of independent particles, without local fields or spin–orbit coupling. The free electrons' damping isn't calculated, but taken as 0.1 eV. The transitions between bands are smeared by 0.1 eV, and their lifetimes, which would smooth peaks and dips, are left out.", "A reflectance is a flat surface's at normal incidence, and the colour is that of its mirror reflection in daylight. They and ε are means over polarisations. The film is free-standing and has that mean ε, and the sunlight is AM1.5G. The sphere is far smaller than the wavelength, and a value for a range is a mean over photon energy. The dip is the lowest clear local minimum from 390 to 750 nm, and its place is only rough.", "The lowest plasmon is taken as the first energy at which ε₁ rises through zero with an ε₂ under 2, or under 5 if that zero is sharp. The strongest peak of energy loss can lie far higher. Over 8 eV ε₁ often grazes zero, so the plasmon can be many eV wide, and another zero could have counted. Its energy hasn't been tested against measurement."], "caution": "Some of these results are doubtful; see the notes after them.", "values": {"unscreened_plasma_energy_of_free_electrons_eV": 3.89, "least_unscreened_plasma_energy_over_polarisations_eV": 1.59, "polarisation_of_plasmon_and_onset": "along c", "lowest_plasmon_eV": 16.98, "interband_onset_eV": null, "reflectance_percent": {"450 nm": 36, "550 nm": 45, "633 nm": 52, "650 nm": 53}, "permittivity_at_633_nm": {"ε1": 0.88, "ε2": 11}, "dip_in_reflectance": {"wavelength_nm": 420, "reflectance_percent": 36}, "interband_ε2": {"0.5 eV": 79, "0.75 eV": 44, "1 eV": 27, "1.25 eV": 19, "1.5 eV": 16, "2 eV": 11, "3 eV": 10, "5 eV": 9.2}, "colour_CIELAB": {"L*": 73, "a*": 4, "b*": 10, "C*": 11}, "sunlight_absorbed_by_an_opaque_piece_percent": 44, "daylight_through_a_10_nm_film_percent": 37, "width_of_hyperbolic_range_eV": 0.0, "absorption_of_a_small_sphere_in_water_um2_per_um3": {"400 to 700 nm": 19, "700 to 1350 nm": 5.6}, "mean_interband_ε2_from_800_to_2500_nm": 33}, "structure": {"cell": {"a": 9.845, "c": 3.453}, "sites": [["Y", "4g", 0.1747, 0.6747, 0], ["Sc", "2a", 0, 0, 0], ["Rh", "2c", 0, 0.5, 0.5], ["Rh", "8j", 0.0695, 0.2181, 0.5], ["Si", "4g", 0.377, 0.877, 0]], "relaxed_in": "r²SCAN", "starting_structure": "a calculated one from the Alexandria database"}, "ground_state": {"method": "r²SCAN", "program": "dft", "energy_above_hull_meV_per_atom": 35, "magnetic_order": "none"}, "notes_on_the_results": {"notes": ["The free electrons' plasma energy is 3.89 eV (1.6 across c and 6.4 along c). The plasmon is given for light polarised along c, where the crystal conducts best. That polarisation's ε₁ first rises through zero at 2.43 eV, but with an ε₂ of 5.7 that is too damped to count as a plasmon. The lowest zero that is sharp, or has little loss, is the plasmon at 16.98 eV.", "Up to 8 eV, the mean ε₂ of the transitions between bands has a local peak of 12 at 4.1 eV. For light polarised along c, the ε₂ of the transitions between bands is already over 1 at 0.3 eV, the lowest energy that is looked at, so no onset is given. A clear window, in which it stays under 1 just above the plasmon, is looked for only where the plasmon lies under 5 eV.", "At 633 nm, by axis, ε is 5.0 + 14i across c and −7.4 + 5.6i along c. Depending on the polarisation, it reflects 44% across c and 68% along c, a contrast of 24 points.", "Between 0.5 and 5 eV, a small sphere of it in water absorbs with its most prominent peak at 2.28 eV, where its cross-section for each volume is 23 μm² per μm³ and ε is −2.0 + 5.4i for the polarisation that absorbs most. By 5 eV that cross-section has risen further, to 54. The sphere's plasmon needs ε₁ near −3.5 and a small ε₂.", "From 1.22 eV to 2.43 eV, ε₁ is negative for one polarisation and positive for another, and that is the widest of several such stretches. But to count as hyperbolic it has to be larger in size than ε₂ in both, and no such range is 0.05 eV wide. Within that stretch it comes nearest at 2.00 eV, where ε is 5.2 + 15i across c and −6.5 + 5.5i along c.", "Its free electrons move almost only along one direction. Such a metal often opens a gap by a Peierls distortion, which needs a larger cell or less symmetry than the relaxation allows."]}, "run_times": {"this_property": ["r²SCAN single point with independent-particle optics (20 atoms, 224 k-points, 112-point k-mesh for the optics, 312 bands, k·p interpolation between the k-points): 4.1 min on 4 vCPUs (Intel Xeon)."]}}